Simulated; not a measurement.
{"property": "capture of carriers at a defect's level", "host": "silicon", "formula": "Si", "space_group": "Fd-3m", "defect": "S on a site of Si next to an interstitial N", "symbol": "S_Si–N_i", "level": "(+1/0)", "series": ["Capture at the levels of S_Si–N_i in silicon", "Capture at the (+1/0) level of S_Si in silicon, alone and with a neighbouring defect", "Capture at the (+1/0) level of N_i in silicon, alone and with a neighbouring defect"], "method": "Every value is calculated by DFT, and not measured, in our plane-wave PAW DFT code. Each is under its method's name: the screened hybrid HSE06; DD-r²SCAN, which is r²SCAN with a share of 1/ε∞ = 0.089 of unscreened exact exchange; the middle-range hybrid HISS; or plain r²SCAN, whose gap is too narrow. The cell has 216 sites, on r²SCAN's lattice, with a shifted 2×2×2 k-mesh and smooth cutoffs centred on 480 eV (HSE06 and HISS) and 510 eV (DD-r²SCAN and r²SCAN). Each charge's start came from a search of many sites, shapes and spins in r²SCAN and HSE06, on an earlier build. HSE06 relaxed those starts. To find two states that a downhill path joins, one charge's structure is then given the other charge and relaxed. Each method relaxed both states at those spins, and followed each along the line through the minima, with closed shells kept unpolarised. Lower electronic states were searched for at both minima's structures, and not at the other points. The points take a looser SCF tolerance than the default, which moved a test's energy by under 0.2 meV. Where the carrier leaves its orbital on the defect, the difference of the two curves is extended as a straight line. Levels have Kumagai and Oba's correction (Phys. Rev. B 89, 195205), and count from that method's own band edges. Cross-sections follow Alkauskas, Yan and Van de Walle (Phys. Rev. B 90, 075202), on each method's anharmonic curves. All take HSE06's electron–phonon coupling with the bands within 26 meV of the edge, uncorrected for the cell's charge, and a point charge's Sommerfeld factor at HSE06's harmonic mean mass. That analysis is by our own code. There is no spin–orbit coupling, dispersion term, vibrational entropy or narrowing of the gap by vibrations.", "lab_check": {"result": "This kind missed most of the marks that were set before it was compared with measurements. Only its levels passed. The figures are HSE06's, mostly for Si, Ge and GaN, and no gate oxide or silicon nitride was checked.", "levels": "Passed in HSE06 and DD-r²SCAN, and missed in the other two. 55 of 57 were found, and missed by 0.13 eV on average (10% of the gap), and by up to 0.67. DD-r²SCAN's missed by 0.13, HISS's by 0.18 and r²SCAN's by 0.28. Differences within a host missed by 0.14 eV, which is 90% of their mean size, though those over 0.2 eV had the right sign in 93% of pairs. The only three in oxides (Ga₂O₃ and ZnO) were all about 0.4 eV too shallow (34 to 71% of their depth). HSE06's gaps of GaN and AlN are 8% too narrow, and the other hybrids' 5 to 16% too wide. Oxides' gaps may be further off.", "relaxation_energies": "Missed. 20 were too large by 0.17 eV on average (53% of the measured mean), as an offset and not a factor, and the other hybrids' were larger still. In GaN about 0.07 eV of that comes from how the measured ones are defined. Changes within a host were good to 28%, and those over 0.1 eV had the right sign in 96% of pairs. Ten phonon energies were 37% too low, largely as they leave out the ions beyond the cell.", "light": "Missed. All 16 energies were too low, by 0.45 eV on average (17%; DD-r²SCAN's missed by 12% and HISS's by 11%) and by up to 1.3 in ZnO, though changes over 0.2 eV within a host all had the right sign. Ten widths in GaN were within 11% on average, but their order was unreliable.", "cross_sections": "Missed badly. 30 of 44 got a value. The 16 that release under three times their relaxation energy were off by a median factor of 10, and by up to 10⁵. The other 14 were off by a median factor of about 6,000, and by up to 10¹⁰ or more, nearly all too low, as were all 7 at attractive centres.", "barriers": "Missed. The cross-sections' own had a value for only 11, which missed by 0.02 eV on average, or as much as their size. Of the 16 classical barriers on the curves, 8 were under 0.1 eV, and the rest were 0.12 to 2.3 eV. So a high barrier or a small cross-section here doesn't show that the real capture is slow."}, "known_error": "A random sample, of 69 levels of 25 defects, was repeated in HSE06 in a cell about twice as large, at one k-point. In gaps over 2 eV the levels moved by 0.3% of the gap on average, the relaxation energies by 1.5% of their mean and the barriers by 5% of theirs. In narrower gaps those were 1.3%, 7% and 27%, the last mostly in a few cases. Cross-sections typically moved under twofold, but at worst by over 10⁵ (in Ge). By the later, fuller set of those repeats, about one in nine distances between the minima, and one in seven Huang–Rhys factors, moved by 10% or more. Searching 26 crossings in all coordinates changed their barriers by about 20% of their mean, and lowered 5 by over 0.1 eV. In a small cell, VASP's HSE06 repeated 172 sums of the two relaxation energies to 0.3% of their mean in the wider gaps, and to 0.5% in the narrower. In one more it ended in another electronic state, and was 55% higher. A barrier that rests on an extended curve is rough. Searching 61 defects again, with three times the random moves, found a lower state at 7 of their 183 stable charges (4%).", "definitions": "Q is the mass-weighted distance along the straight line from the higher charge's minimum (x = 0) to the lower's (x = 1). A charge's relaxation energy is its energy at the other's structure above its own minimum. Its phonon energy is from the cell's curvature along Q about that minimum, and its Huang–Rhys factor counts the phonons in its relaxation. A barrier on the curves is the least classical energy at which the two states meet, with the carrier at its band's edge. Tunnelling or a crossing off the line can make a real activation energy far lower, and a repulsive centre's field adds to it. Marcus's is (released − λ)²/4λ, for the mean relaxation energy λ, where the two are within twofold. A capture is inverted if it releases more than the final charge's relaxation energy. Light's energies are vertical ones, between the level and that band's edge. They're given where they lie in the gap and both charges keep the carrier on the defect, and don't show that it glows. A width is at half height, for a Gaussian. It takes one vibration along the line for all those in the cell, and so is narrower than they would give wherever soft and stiff ones both take part. A cross-section is for direct capture by many phonons alone, into one final structure, and is the coefficient over √(3kT/m), with the density-of-states mass. It leaves out capture through excited or hydrogen-like states, other vibrations, Auger capture and light, so a real one can be far larger. The carrier is taken to be in its band, though many oxides trap holes by themselves. A host's atom between the sites, with an empty site beside it, has sometimes just swung aside by about 1 Å, with its bonds whole. A small v is a vacancy.", "notes_with_values_in_HSE06_unless_they_name_another_method": ["Some of these results are doubtful; see the notes after them."], "band_gap_eV": {"HSE06": 1.14, "DD-r²SCAN": 1.15, "HISS": 1.42, "r²SCAN": 0.77}, "level_above_valence_band_eV": {"HSE06": 1.11, "DD-r²SCAN": 1.04, "HISS": 1.39, "r²SCAN": 0.75}, "distance_between_the_minima_u½Å": {"HSE06": 0.54, "DD-r²SCAN": 0.61, "HISS": 0.52, "r²SCAN": 0.48}, "longest_move_of_an_atom_Å": {"HSE06": 0.04, "DD-r²SCAN": 0.04, "HISS": 0.03, "r²SCAN": 0.03}, "states": [{"charge": 1, "net_spin_μB": 0, "structure_in_HSE06": "One S lies on a 4-fold site of Si, with 3 Si at 2.29 to 2.32 Å. One N lies between the sites, with 3 Si at 1.71 to 1.76 Å. Those two atoms are 4.61 Å apart. Of the host's other atoms, these have drawn apart: Si–Si from 2.36 to 3.14 Å.", "relaxation_energy_eV": {"HSE06": 0.03, "DD-r²SCAN": 0.03, "HISS": 0.03, "r²SCAN": 0.02}, "phonon_energy_meV": {"HSE06": 28, "DD-r²SCAN": 28, "HISS": 30, "r²SCAN": 28}, "Huang_Rhys_factor": {"HSE06": 0.99, "DD-r²SCAN": 1.2, "HISS": 0.95, "r²SCAN": 0.79}}, {"charge": 0, "net_spin_μB": 1, "structure_in_HSE06": "One S lies on a 4-fold site of Si, with 3 Si at 2.30 to 2.34 Å. One N lies between the sites, with 3 Si at 1.71 to 1.77 Å. Those two atoms are 4.64 Å apart. Of the host's other atoms, these have drawn apart: Si–Si from 2.36 to 3.15 Å.", "relaxation_energy_eV": {"HSE06": 0.02, "DD-r²SCAN": 0.03, "HISS": 0.02, "r²SCAN": 0.02}, "phonon_energy_meV": {"HSE06": 26, "DD-r²SCAN": 26, "HISS": 27, "r²SCAN": 26}, "Huang_Rhys_factor": {"HSE06": 0.88, "DD-r²SCAN": 1.1, "HISS": 0.84, "r²SCAN": 0.71}}], "electron_capture": {"reaction": "S_Si–N_i(+1) + e⁻ → S_Si–N_i(0)", "centre": "attractive", "energy_released_eV": {"HSE06": 0.03, "DD-r²SCAN": 0.11, "HISS": 0.03, "r²SCAN": 0.02}, "barrier_rests_on_an_extended_curve_in": "HSE06, DD-r²SCAN, HISS and r²SCAN", "barrier_on_the_curves_eV": {"HSE06": 0.0, "DD-r²SCAN": 0.06, "HISS": 0.0, "r²SCAN": 0.0}, "Marcus's_barrier_eV": {"HSE06": 0.0, "DD-r²SCAN": 0.04, "HISS": 0.0, "r²SCAN": 0.0}, "emitted_light_eV": {"DD-r²SCAN": 0.08}, "its_width_at_0_K_eV": {"DD-r²SCAN": 0.06}, "absorbed_light_that_frees_the_carrier_eV": {"HSE06": 0.06, "DD-r²SCAN": 0.14, "HISS": 0.06}, "doubts_on_the_cross_section": "A value over 1.3e-13 cm² passes what s-wave scattering allows at 300 K, so it only shows that the capture is very fast.", "direct_multiphonon_cross_section_at_300_K_cm²": {"HSE06": 2e-13, "DD-r²SCAN": 1.3e-13, "HISS": 1.7e-13, "r²SCAN": 1.5e-13}, "its_range_among_the_hybrids_in_decades": 0.2, "in_HSE06": {"coupling_eV_per_u½Å": 0.057, "coupling_taken_at": "S_Si–N_i(0)", "Sommerfeld_factor_at_300_K": 7.4, "coefficient_at_300_K_cm³_per_s": 4.2e-06, "cross_section_cm²": {"150 K": 4.3e-13, "450 K": 1.3e-13}, "its_activation_energy_near_300_K_eV": -0.03}}, "hole_capture": {"reaction": "S_Si–N_i(0) + h⁺ → S_Si–N_i(+1)", "centre": "neutral", "energy_released_eV": {"HSE06": 1.11, "DD-r²SCAN": 1.04, "HISS": 1.39, "r²SCAN": 0.75}, "barrier_rests_on_an_extended_curve_in": "HSE06, HISS and r²SCAN", "barrier_on_the_curves_eV": {"HSE06": "over 2.5", "DD-r²SCAN": "over 2.5", "HISS": "over 2.5", "r²SCAN": "over 2.5"}, "Marcus's_barrier_eV": {"HSE06": "over 2.5", "DD-r²SCAN": "over 2.5", "HISS": "over 2.5", "r²SCAN": "over 2.5"}, "emitted_light_eV": {"HSE06": 1.08, "DD-r²SCAN": 1.01, "HISS": 1.37, "r²SCAN": 0.73}, "its_width_at_0_K_eV": {"HSE06": 0.07, "DD-r²SCAN": 0.08, "HISS": 0.07, "r²SCAN": 0.06}, "absorbed_light_that_frees_the_carrier_eV": {"HSE06": 1.13, "DD-r²SCAN": 1.07, "HISS": 1.42, "r²SCAN": 0.77}, "doubts_on_the_cross_section": "In HSE06 the capture releases over three times its relaxation energy, where one vibration gives far too little, and other routes usually take over.", "direct_multiphonon_cross_section_at_300_K_cm²": {"HSE06": "under 1e-24", "DD-r²SCAN": "under 1e-24", "HISS": "under 1e-24", "r²SCAN": "under 1e-24"}, "in_HSE06": {"coupling_eV_per_u½Å": 0.0061, "coupling_taken_at": "S_Si–N_i(0)", "Sommerfeld_factor_at_300_K": 1.0}}, "agreement_between_methods": {"the_level_lies": {"in the gap's upper half": "HSE06, DD-r²SCAN, HISS and r²SCAN"}, "the_lower_barrier_on_the_curves_is": {"the electron's": "HSE06, DD-r²SCAN, HISS and r²SCAN"}, "the_electron's_capture_is": {"inverted": "HSE06, DD-r²SCAN, HISS and r²SCAN"}, "the_hole's_capture_is": {"inverted": "HSE06, DD-r²SCAN, HISS and r²SCAN"}, "range_of_λ_among_the_hybrids_as_percent_of_its_mean": 25}, "atoms_in_HSE06": {"orbital_that_takes_the_carrier": "By Löwdin's projections at x = 0.5 and one k-point, which can make like atoms differ, it has 9% on Si5 (mostly p), 8% on Si4 (mostly p), 6% on S1 (mostly s) and 6% on Si6 (mostly p), and 30% on the half of the atoms that is furthest from the defect.", "bonds_and_near_distances_that_change_most_Å_from_+1_to_0": ["Si12–Si5 2.381 → 2.363", "Si11–Si6 2.381 → 2.363", "Si7–Si4 2.373 → 2.356", "Si4–Si8 2.373 → 2.356", "Si10–Si6 2.372 → 2.354", "Si9–Si5 2.372 → 2.354"], "columns": "atom | place at x = 0, in Å from the defect's middle | move to x = 1, in Å | moments at x = 0 and 1, in μB", "nearest_atoms": ["N1 | -1.57 -1.57 0.62 | 0.00 0.01 0.00 | 0.00 0.00", "S1 | 1.57 1.57 -0.62 | 0.02 0.02 -0.02 | 0.00 0.05", "Si1 | -2.72 -2.72 1.15 | 0.01 0.01 0.00 | 0.00 0.00", "Si2 | -1.06 -1.06 -0.95 | 0.01 0.01 0.00 | 0.00 0.00", "Si3 | -0.36 -0.36 1.05 | 0.01 0.01 -0.01 | 0.00 0.01", "Si4 | 2.85 2.85 0.78 | 0.00 0.00 0.03 | 0.00 0.07", "Si5 | 2.83 0.11 -1.92 | 0.01 -0.03 -0.01 | 0.00 0.07", "Si6 | 0.11 2.83 -1.92 | -0.03 0.01 -0.01 | 0.00 0.07", "Si7 | 4.12 1.40 2.17 | 0.00 0.01 0.01 | 0.00 0.02", "Si8 | 1.40 4.12 2.17 | 0.01 0.00 0.01 | 0.00 0.02", "Si9 | 4.12 -1.27 -0.49 | 0.00 -0.01 -0.01 | 0.00 0.02", "Si10 | -1.27 4.12 -0.49 | -0.01 0.00 -0.01 | 0.00 0.02", "Si11 | -1.26 1.46 -3.30 | -0.01 0.01 0.00 | 0.00 0.02", "Si12 | 1.46 -1.26 -3.30 | 0.01 -0.01 0.00 | 0.00 0.02"]}, "curves_in_HSE06": {"columns": "x | Q in u½Å | the cell's energy in eV above its own minimum, of S_Si–N_i(+1) | of S_Si–N_i(0). Brackets mark a point that the curve leaves out, as one charge's electrons are changing their state there or before it, and a dash one that wasn't obtained.", "points": ["-9.80 | -5.30 | 2.588 | –", "-7.14 | -3.86 | 1.394 | –", "-4.65 | -2.51 | 0.598 | (0.703)", "-2.24 | -1.21 | 0.140 | (0.227)", "0.00 | 0.00 | 0.000 | 0.022", "0.25 | 0.14 | 0.002 | 0.013", "0.50 | 0.27 | 0.007 | 0.006", "0.75 | 0.41 | 0.016 | 0.001", "1.00 | 0.54 | 0.028 | 0.000", "3.48 | 1.88 | 0.336 | 0.147", "5.98 | 3.23 | 0.983 | 0.612", "8.45 | 4.57 | 1.951 | 1.406", "11.03 | 5.97 | (3.306) | 2.606"]}, "host_crystal": {"primitive_cell_Å": ["0.0000 2.7221 -2.7221", "-2.7221 -2.7221 0.0000", "0.0000 2.7221 2.7221"], "supercell_matrix": [[-3, -6, -3], [-3, 0, 3], [-3, 0, -3]], "nearest_image_Å": 16.3, "means_over_directions_in_HSE06": {"optical_permittivity": 11.22, "static_permittivity": 11.2}, "masses_of_one_band_and_valley_in_HSE06": {"electron": {"density_of_states": 0.32, "harmonic_mean": 0.26}, "hole": {"density_of_states": 0.57, "harmonic_mean": 0.22}}}, "notes_on_the_results": {"notes_with_values_in_HSE06_unless_they_name_another_method": ["In HSE06, DD-r²SCAN, HISS and r²SCAN the carrier's orbital reaches across much of the cell, so its values may depend on the cell's size."]}, "run_times": ["HSE06 relaxation and search for lower electronic states in our DFT code, 3 runs (217 atoms): 41 to 58 s each on one H100.", "HSE06 in our DFT code: both charges' relaxations, the points of both curves, and the searches for lower electronic states (217 atoms): 522 s on one H100.", "HSE06 relaxation of the perfect supercell, and band edges in the primitive cell, in our DFT code (216 atoms): 28 s on one H200.", "HSE06 electron–phonon couplings with the band edges in our DFT code (217 atoms): 410 s on one H100.", "DD-r²SCAN in our DFT code: both charges' relaxations, the points of both curves, and the searches for lower electronic states (217 atoms): 717 s on one H100.", "DD-r²SCAN relaxation of the perfect supercell, and band edges in the primitive cell, in our DFT code (216 atoms): 21 s on one H200.", "HISS in our DFT code: both charges' relaxations, the points of both curves, and the searches for lower electronic states (217 atoms): 527 s on one H100.", "HISS relaxation of the perfect supercell, and band edges in the primitive cell, in our DFT code (216 atoms): 29 s on one H200.", "r²SCAN in our DFT code: both charges' relaxations, the points of both curves, and the searches for lower electronic states (217 atoms): 4,159 s on 32 vCPUs (AMD EPYC 9755).", "r²SCAN relaxation of the perfect supercell, and band edges in the primitive cell, in our DFT code (216 atoms): 48 s on 32 vCPUs (AMD EPYC)."]}